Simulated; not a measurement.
{"material": "amorphous In₁₃S₆₆Te₂₁", "family": "infrared chalcogenide glasses", "design": {"base": "S", "second": "Te", "second_percent": 21, "third": "In", "third_percent": 13, "fourth": null, "fourth_percent": 0}, "nominal_atomic_percent": {"In": 13.0, "S": 66.0, "Te": 21.0}, "method": "One cell of this glass, which learned potentials quenched from the melt and DFT then relaxed. One cell's values scatter about the glass's. The melts were cooled under a load, which was chosen to bring six trial glasses near their measured densities. So fast a quench leaves more disorder than a real glass has, and the composition may really crystallise or unmix. VASP then calculated the cells in r²SCAN+rVV10 at one k-point, without spin. A cell counts as relaxed if no force is over 0.15 eV/Å. A learned potential proposes how the ions follow a strain or a field, and directions in which it slides are pinned. That can leave one cell's modulus a fifth too high. The moduli are Voigt's averages, an upper bound. Neighbours are counted within 0.4 Å of the sum of their covalent radii but not across four-membered rings, and their means are over the atoms. The mean bond length averages each kind of bond's median. The formation energy is from the elements' crystals and molecules, whose runs had their own cutoff and k-meshes, with no correction. The electrons' responses are plain r²SCAN's. The spectrum is of independent electrons on a finer mesh, with the empty bands raised by HSE06's shift. Tauc's line is fitted where α is 100,000 to 400,000 per cm. The index is at 1550 nm, from that spectrum alone. The index leaves out the defects' absorption, below the Tauc gap or under 0.25 eV in r²SCAN. A nearly gapless cell's index can be a fifth from the others'.", "check_against_measurements": {"summary": "Against measurements on chalcogenide films and glasses, this method's mean error, and its root-mean-square error in a change, were: density 3% low and 4% (32 cases, and 1 with no value); Young's modulus 14% low and 20% (32 cases); index 7% high and 11% (18 cases); dielectric constant κ 4% high and 24% (8 cases, and 2 with no value); Tauc gap 22% low and 29% (27 cases). Over amorphous materials of all sorts, they were 1% high and 2% for 50 bond lengths, and 1% high and 13% for 53 coordination numbers. Between like materials the Tauc gap did no better than predicting no change. There were too few cases to judge dielectric constant κ. No formation energy or thermal conductivity was compared.", "properties": {"density": {"bar": "met", "least_change_taken_as_resolved": "10%"}, "Young's modulus": {"bar": "missed, with an error in a change of 20%, against a bar of 13% and 44% for predicting no change", "least_change_taken_as_resolved": "22%"}, "refractive index": {"bar": "missed, with an error in a change of 11%, against a bar of 3.5% and 22% for predicting no change", "least_change_taken_as_resolved": "13%"}, "mean bond length": {"bar": "missed, with an error in a change of 2.7% among films, against a bar of 2% and 22% for predicting no change", "least_change_taken_as_resolved": "4%"}, "mean coordination number": {"bar": "missed, with an error in a change of 13% (15% among films), against a bar of 10% and 69% for predicting no change", "least_change_taken_as_resolved": "17%"}}, "failed": {"Tauc gap, between like materials": "an error in a change of 29%, against a bar of 9% and 24% for predicting no change"}}, "atoms_in_the_cell": {"In": 12, "S": 65, "Te": 21}, "density_g_per_cm3": 3.781, "youngs_modulus_gpa": 19.939, "mean_coordination": 2.612, "mean_bond_length_angstrom": 2.455, "formation_energy_ev_per_atom": -0.081, "bulk_modulus_gpa": 18.911, "shear_modulus_gpa": 7.528, "failures": [], "structure_from_the_learned_potential": {"cubic_cell_side_angstrom": 13.885, "positions_angstrom": {"In": [[2.28, 12.381, 9.665], [8.622, 8.149, 10.716], [7.275, 8.351, 7.12], [12.589, 12.495, 8.672], [4.789, 9.661, 9.489], [1.328, 9.938, 6.481], [11.286, 11.485, 5.635], [6.034, 1.158, 10.202], [0.005, 11.625, 2.958], [6.103, 5.485, 8.964], [8.828, 11.489, 8.841], [0.995, 13.677, 5.745]], "S": [[6.691, 10.704, 7.863], [4.931, 13.722, 3.304], [3.517, 5.077, 13.088], [2.828, 9.014, 11.217], [7.125, 13.505, 6.134], [10.407, 12.984, 7.574], [12.645, 12.647, 11.095], [13.276, 8.653, 0.149], [12.876, 4.733, 10.581], [9.661, 7.107, 12.742], [10.75, 1.108, 12.411], [12.922, 10.388, 7.406], [9.596, 9.318, 6.088], [8.047, 2.461, 7.602], [8.437, 6.722, 8.631], [2.227, 3.978, 2.754], [1.771, 5.692, 8.155], [2.18, 6.035, 1.98], [12.678, 13.387, 4.635], [8.103, 13.636, 10.222], [10.914, 5.066, 2.364], [4.957, 7.575, 8.01], [6.446, 9.185, 11.393], [5.197, 13.349, 0.032], [11.038, 2.64, 8.945], [12.679, 7.292, 1.489], [3.096, 2.146, 11.822], [11.85, 12.695, 1.782], [3.183, 10.863, 7.875], [5.981, 3.09, 2.562], [8.214, 5.011, 1.314], [5.115, 2.268, 12.191], [1.939, 11.688, 4.698], [12.508, 9.682, 4.116], [6.249, 13.25, 1.735], [2.004, 2.761, 1.193], [1.245, 10.319, 10.99], [9.348, 11.755, 3.972], [10.162, 9.996, 10.162], [0.724, 13.861, 8.174], [5.388, 4.174, 4.218], [4.558, 12.172, 10.893], [10.424, 3.558, 3.549], [11.463, 11.755, 0.019], [1.78, 8.137, 4.852], [6.479, 5.542, 11.478], [8.843, 9.811, 4.227], [2.594, 3.124, 10.145], [6.284, 4.353, 0.986], [4.7, 8.577, 2.458], [1.8, 5.855, 0.027], [4.307, 4.296, 7.516], [10.924, 4.336, 10.192], [9.804, 0.697, 4.586], [1.588, 2.1, 5.216], [10.531, 9.979, 0.28], [4.329, 0.564, 8.572], [8.497, 10.245, 0.456], [1.534, 13.353, 1.545], [7.471, 3.21, 9.431], [7.751, 1.037, 4.831], [3.982, 10.458, 2.129], [13.392, 3.294, 11.963], [7.206, 7.303, 4.785], [9.982, 3.211, 7.328]], "Te": [[10.934, 8.207, 3.043], [1.248, 11.796, 13.388], [12.149, 6.423, 6.769], [2.55, 5.613, 10.529], [8.248, 7.614, 0.714], [1.475, 9.542, 1.382], [0.194, 7.481, 8.419], [9.699, 3.123, 13.517], [13.781, 1.385, 1.216], [8.979, 13.413, 12.475], [12.316, 4.154, 0.142], [4.218, 8.011, 4.825], [5.37, 12.111, 4.977], [7.358, 4.998, 5.406], [13.81, 5.406, 4.818], [0.721, 0.142, 11.503], [4.301, 11.131, 13.117], [4.773, 2.112, 6.749], [13.111, 2.754, 4.981], [9.883, 1.501, 2.221], [5.087, 7.166, 12.451]]}}, "structure_relaxed_by_dft": {"cubic_cell_side_angstrom": 13.92, "positions_angstrom": {"In": [[2.279, 12.419, 9.582], [8.687, 8.298, 10.76], [7.336, 8.387, 7.085], [12.569, 12.434, 8.749], [4.844, 9.682, 9.476], [1.333, 9.754, 6.523], [11.346, 11.464, 5.624], [5.698, 0.592, 10.387], [13.848, 11.473, 2.908], [6.212, 5.661, 9.142], [8.806, 11.605, 8.861], [0.912, 13.462, 5.683]], "S": [[6.711, 10.761, 7.793], [4.827, 0.074, 3.351], [3.752, 5.213, 13.168], [2.841, 9.118, 11.205], [7.022, 13.709, 6.167], [10.453, 13.025, 7.549], [12.811, 12.721, 11.185], [13.088, 8.734, 0.097], [12.728, 4.794, 10.618], [9.788, 7.264, 12.784], [10.723, 1.141, 12.389], [12.941, 10.362, 7.394], [9.66, 9.364, 6.015], [7.843, 2.506, 7.703], [8.553, 6.852, 8.669], [2.34, 3.905, 2.72], [1.886, 5.731, 8.221], [2.045, 5.962, 1.924], [12.676, 13.36, 4.516], [8.099, 13.844, 10.09], [11.338, 4.911, 3.201], [5.013, 7.566, 7.975], [6.541, 9.435, 11.38], [4.981, 13.448, 0.091], [10.827, 2.678, 8.961], [12.367, 7.328, 1.321], [3.126, 2.267, 11.96], [11.957, 12.736, 1.685], [3.205, 10.837, 7.826], [6.238, 3.179, 2.537], [8.584, 5.118, 1.402], [5.175, 2.299, 12.089], [1.893, 11.466, 4.644], [12.434, 9.582, 4.056], [6.081, 13.444, 1.753], [2.138, 2.656, 1.19], [1.229, 10.374, 10.942], [9.346, 11.83, 3.988], [10.226, 10.18, 10.202], [0.631, 13.857, 8.09], [5.474, 4.214, 4.149], [4.515, 12.253, 10.919], [10.299, 3.377, 3.805], [11.272, 11.886, 13.893], [1.898, 7.918, 4.893], [6.635, 5.797, 11.638], [8.806, 9.895, 4.217], [2.511, 3.125, 10.246], [6.668, 4.478, 1.026], [4.597, 8.672, 2.247], [1.885, 5.757, 13.877], [4.246, 4.15, 7.383], [10.78, 4.34, 10.246], [9.841, 0.574, 4.649], [2.018, 1.759, 5.102], [10.379, 10.139, 0.514], [4.178, 0.507, 8.41], [8.338, 10.321, 0.596], [1.599, 13.22, 1.532], [7.214, 3.278, 9.438], [7.825, 1.067, 4.85], [3.921, 10.62, 1.997], [13.332, 3.386, 11.999], [7.409, 7.283, 4.767], [9.82, 3.247, 7.321]], "Te": [[10.699, 8.209, 2.967], [1.109, 11.811, 13.335], [12.288, 6.106, 6.656], [2.763, 5.625, 10.556], [8.327, 7.7, 0.697], [1.31, 9.469, 1.215], [0.174, 7.4, 8.343], [9.756, 3.141, 13.641], [0.049, 1.226, 1.24], [8.938, 13.506, 12.37], [12.397, 4.062, 0.198], [4.271, 8.117, 4.603], [5.187, 12.361, 5.034], [7.364, 5.001, 5.479], [0.04, 5.258, 4.579], [0.873, 0.213, 11.478], [4.253, 11.127, 13.345], [4.666, 2.06, 6.619], [0.375, 3.077, 6.238], [9.954, 1.429, 2.283], [5.133, 7.409, 12.49]]}}, "run_times": ["melt and quench on a learned NEP in LAMMPS, and an anneal on PET-MAD-S 1.6, 6 runs (98 to 102 atoms): 1,458 to 1,749 s each on 4 vCPUs (AMD EPYC).", "r²SCAN+rVV10 relaxation in VASP, 6 runs (98 to 102 atoms): 968 to 3,314 s each on 16 vCPUs (AMD EPYC).", "r²SCAN response to a field in VASP, with no result, 3 runs: 81 to 160 s each on 16 vCPUs (AMD EPYC).", "r²SCAN+rVV10 elastic constants in VASP, 6 runs (98 to 102 atoms): 1,219 to 2,164 s each on 16 vCPUs (AMD EPYC).", "HSE06 levels in VASP, 4 runs (98 to 102 atoms): 194 to 1,051 s each on 16 vCPUs (AMD EPYC).", "r²SCAN optical spectrum in VASP, 4 runs (98 to 102 atoms): 483 to 904 s each on 16 vCPUs (AMD EPYC).", "r²SCAN response to a field in VASP (102 atoms): 3,766 s on 16 vCPUs (AMD EPYC).", "r²SCAN+rVV10 force constants in VASP (102 atoms): 771 s on 16 vCPUs (AMD EPYC)."]}